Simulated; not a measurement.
{"formula": "BaSi(PO4)2", "space_group": "C2/m", "property": "point defect", "of": {"defect": "Pr on Ba's site"}, "method": {"name": "r²SCAN supercell at one k-point, searched from several starting structures in PBEsol, relaxed in VASP, given its energies by single points in our DFT code, corrected for its size, and set against HSE06's band edges, with the 4f electrons of Pr held in the core, as many as Pr³⁺ has", "program": "VASP 6.6.1 for the supercells' structures, with our DFT code for their energies, our DFT code for the band edges and the permittivity, our DFT code for the search for higher spins, and pydefect 0.10.1 for the correction", "known_error": "This sort of defect wasn't checked systematically, but donors' levels deeper than 0.1 eV were 0.4 eV from measured ones on average, and anion vacancies' 0.6 eV; any level at which the 4f shell of Pr gains or loses an electron is missing, and so is any charge that needs one; formation energies were 0.5 eV off for Schottky and Frenkel pairs, nearly all in halides, and a like calculation of neutral oxygen vacancies was 0.8 eV off. All those tests but the oxygen vacancies' had VASP's energies for the supercells, and not our DFT code's. For those energies the cells weren't relaxed again in our DFT code, which would usually change the energies only slightly. A capture's relaxation and emission peak are more sensitive to that."}, "notes": ["Charges from +1 to −3 were calculated, in a supercell of 96 atoms whose images lie 10.5 Å apart. There, at one mean-value k-point, away from Γ, VASP relaxed 23 defect structures with PBEsol, and then, with r²SCAN, the best at each charge that the defect held. A relaxation stops, often at its first step in the second functional, once it is predicted to gain under 4 meV more in the first or 8 meV in the second, and that gain is counted. One that runs out of steps may have up to 50 meV left. The size correction (after Kumagai and Oba) uses a static permittivity of 7.1 to 9.3 by axis.", "The competing phases have Pr only as trivalent, so a real phase with another valence could raise the defect's least cost.", "The remaining notes are on the crystal's structure and ground state.", "The gap in r²SCAN is typically 20 to 30% too narrow, by our tests."], "caution": "Some of these results are doubtful; see the notes after them.", "values": {"host_band_gap_eV": 7.39, "stable_charges": [1, 0, -1, -2, -3], "transition_levels": [{"charges": "+1/0", "above_valence_band_eV": 5.47, "below_conduction_band_eV": 1.92}, {"charges": "0/-1", "above_valence_band_eV": 6.27, "below_conduction_band_eV": 1.13}, {"charges": "-1/-2", "above_valence_band_eV": 6.61, "below_conduction_band_eV": 0.79}, {"charges": "-2/-3", "above_valence_band_eV": 7.35, "below_conduction_band_eV": 0.05}], "formation_energy_with_fermi_level_at_valence_band_top_eV": {"+1": -2.06, "0": 3.42, "-1": 9.69, "-2": 16.3, "-3": 23.64}, "formation_energy_with_fermi_level_in_mid_gap_eV": 1.64, "growth_for_these_energies": {"favours_the_defect": "most", "chemical_potentials_from_elements_at_0_K_eV": {"Pr": -6.57, "Ba": -5.54}, "in_equilibrium_with": ["elemental P", "solid SiO₂ from the Materials Project", "solid Si₅O(PO₄)₆ from the Materials Project", "solid PrPO₄ from the Materials Project"]}, "unpaired_electrons_outside_4f_shells": {"+1": 0, "0": 1, "-1": 0, "-2": 1, "-3": 2}, "capture_of_a_carrier": {"charge_before": 0, "captures": "hole", "zero_phonon_line_eV": 5.48, "relaxation_energy_eV": 0.84, "mean_phonon_energy_meV": 79, "huang_rhys_factor": 10.7, "classical_barrier_to_nonradiative_capture_eV": 6.4, "emission_peak_if_radiative_eV": 4.64, "emission_width_at_300_K_eV": 0.63}}, "structure": {"cell": {"a": 7.902, "b": 4.974, "c": 7.658, "beta": 94.73}, "sites": [["Ba", "2a", 0, 0, 0], ["Si", "2c", 0, 0, 0.5], ["P", "4i", 0.3658, 0, 0.6909], ["O", "4i", 0.2171, 0, 0.5524], ["O", "4i", 0.3203, 0, 0.8793], ["O", "8j", 0.0233, 0.2478, 0.3348]], "relaxed_in": "r²SCAN", "starting_structure": "a calculated one from the Open Quantum Materials Database"}, "ground_state": {"method": "r²SCAN", "program": "our DFT code", "energy_above_hull_meV_per_atom": 0, "magnetic_order": "none"}, "notes_on_the_results": {"notes": ["Aligned by the mean electrostatic potential, HSE06's valence-band top lies 0.87 eV below r²SCAN's, and its conduction-band bottom 0.32 eV above r²SCAN's, whose gap is 6.20 eV with the supercell's settings. Unless it is said below, a deep level stays put while those edges move, so its depth changes by that edge's shift.", "The formation energies and levels are from single points in our DFT code with r²SCAN, at the same k-point, on the structures that VASP relaxed: the perfect cell's and the defect's at charges of +1, 0, −1, −2 and −3. The elements' energies are our DFT code's too, as the chemical potentials are. The structures, the spins, the orbitals that decide which states count and the relaxation that follows a capture are VASP's. So are r²SCAN's own gap and band edges above, and the energy by which the perfect crystal traps a carrier, which therefore compares only roughly with the energies here. Our DFT code holds the 4f electrons of Pr in the core too, with an f projector that was set by agreement with VASP.", "At a charge of +1, it has 10 O at 2.59 to 2.89 Å, where Ba had 10 O at 2.77 to 2.97 Å. At a charge of 0, with one unpaired electron and 91% of the atoms' spin on one Pr, it has 10 O at 2.67 to 2.94 Å, where Ba had 10 O at 2.77 to 2.97 Å. At a charge of −1, it has 5 O at 2.17 to 3.03 Å, where Ba had 10 O at 2.77 to 2.97 Å (of which 5 O are now 2.97 to 3.99 Å away), and lies 0.7 Å off the site, and one O atom has moved 1.5 Å away from the defect's site. At a charge of −2, with one unpaired electron and 75% of the atoms' spin on one Pr, it has 5 O at 2.23 to 2.82 Å, where Ba had 10 O at 2.77 to 2.97 Å (of which 5 O are now 3.15 to 3.82 Å away), and lies 0.8 Å off the site, and one O atom has moved 1.5 Å away from the defect's site. At a charge of −3, with two unpaired electrons and 60% of the atoms' spin on one Pr, it has 4 O at 2.27 to 2.88 Å, where Ba had 10 O at 2.77 to 2.97 Å (of which 6 O are now 3.18 to 4.18 Å away), and lies 1.0 Å off the site, and one O atom has moved 1.9 Å away from the defect's site.", "Where a closed shell's last filled and first empty orbitals lay close in energy and were at least partly localised, our DFT code relaxed it in r²SCAN both without spin and as a triplet. For the charge of −3, where they lay 0.65 eV apart, the triplet was then relaxed in VASP too, and there it lies 0.35 eV lower than the closed shell, and so takes its place. No state with opposed spins and no net moment was sought.", "At a charge of 0 the defect can capture a hole from the valence-band top, which frees 5.48 eV. The atoms then move, by 2.1 amu^½ Å in mass-weighted distance, and give 0.84 eV to phonons, so the emission peaks at 4.64 eV. Of that relaxation, 0.46 eV is the correction for the cell's size, mostly for the ions' polarisation beyond it. The motion and its forces are only those within the cell. By the forces that set off that motion, the phonons' mean energy is 79 meV, and so the Huang–Rhys factor is 11. That makes the band 0.60 eV wide at half its height in the cold, and 0.63 eV at 300 K. The two states' parabolas cross 6.4 eV up, which is the classical barrier to capture without light. Any error in HSE06's gap passes into these energies. Stiff modes rule the phonons' mean energy, so the Huang–Rhys factor is a lower bound. This isn't the light of a transition within Pr's own d or f shells, which wasn't calculated. The hole is taken from its band's edge, though by this method it first traps itself in this crystal, by 0.62 eV, which would lower the zero-phonon line by as much. In our tests in GaN, this method's emission peaks were 0.15 to 0.9 eV too low.", "The 4f electrons of Pr are held in the core, so any band edge, level or trapping that they would bring is left out. That near the conduction-band bottom, and at so high a charge, (−2/−3) may not lie in the gap at all, given the error of the correction for the cell's size.", "O₂ is taken as no richer than at 1000 K and 1 bar, and all else is at 0 K. With the Fermi level less than 2.06 eV above the valence-band top its energy is below zero, so it would form until it had pushed the Fermi level back.", "The size correction reaches 2.0 eV, so the energy at a charge of −3 is less sure. The level (−2/−3) lies inside r²SCAN's own conduction band, and would leave the gap if it moved with that edge to HSE06's. Each charge's spin was chosen at a k-point that splits degenerate levels, and in PBEsol unless another came close there or a triplet was run as above, so a higher one may be the true one. Only the nearest neighbours are listed, so longer bonds may be left out. HSE06 often makes so wide a gap too narrow, by a few tenths of an eV or, in the widest, by over 2 eV, so levels may lie further from one edge or both than is given, and one just inside the true gap may be missed. The edges' error also passes into the formation energies of charged states, and of those with a shallow or localised carrier."]}, "run_times": {"this_property": ["Our DFT code, r²SCAN single point, 2 runs: 7 s (12 atoms, 64 k-points) and 1.8 min (96 atoms, 1 k-point) on 4 vCPUs.", "Our DFT code, r²SCAN single point, 5 runs (96 atoms, 1 k-point): from 13 s (charged cell) to 23 s (spin-polarised) on 16 vCPUs (Intel Xeon), summing to 92 s.", "Our DFT code, HSE06 single point with band energies (12 atoms, 36 k-points, bands at 2 k-points): 30 s on 16 vCPUs (AMD EPYC).", "Our DFT code, r²SCAN single point with band energies (12 atoms, 147 k-points, bands at 4 k-points): 12 s on 4 vCPUs (AMD EPYC).", "Our DFT code, r²SCAN DFPT Γ-point phonons, permittivity and Born charges with their ground state (12 atoms, 64 k-points, further k-points of its own for the field's response): 18 s on 16 vCPUs (AMD EPYC).", "pydefect, finite-size charge corrections, 28 runs: 2 to 4 s each on 4 vCPUs, summing to 71 s.", "Our DFT code, r²SCAN relaxation of a supercell's atoms, to compare its spins, 2 runs (96 atoms, 1 k-point): 2.3 min (3 steps) and 10 min (spin-polarised, 9 steps) on 4 vCPUs (Intel Xeon).", "Its runs, timed or not, include those on the perfect crystal, and any on an element, but not those behind its hull of competing phases."]}}